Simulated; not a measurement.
{"title": "Ga(CH₃)₃(g) → Ga(CH₃)₂* + CH₃*, at the two atoms of one dimer (bare Ge and bare Ge) on otherwise H-covered Ge(001)-2×1", "sort": "dissociative adsorption", "process": "epitaxy on Ge from the vapour, or its doping, pretreatment or contamination", "equation": "Ga(CH₃)₃(g) → Ga(CH₃)₂* + CH₃*", "surface": "H-covered Ge(001)-2×1: rows of dimers, eight to a cell. Each dangling bond bears H, except at the reacting site. The site is the two atoms of one dimer (Ge and Ge), which are bare. What it costs to uncover a site isn't counted. In the equation, * marks a group on the surface.", "molecules": ["trimethylgallium"], "series": [{"series": "dissociative adsorption, as the reaction changes (crystal: Ge; face: (001)-2×1; cover of the other sites: H; at the two atoms of one dimer (bare Ge and bare Ge))", "what_changes": "the reaction", "here": "Ga(CH₃)₃(g) → Ga(CH₃)₂* + CH₃*"}, {"series": "dissociative adsorption, as the crystal changes (reaction: Ga(CH₃)₃(g) → Ga(CH₃)₂* + CH₃*; face: (001)-2×1; cover of the other sites: H; site: the two atoms of one dimer)", "what_changes": "the crystal", "here": "Ge, at the two atoms of one dimer (bare Ge and bare Ge)"}, {"series": "dissociative adsorption, as the face changes (reaction: Ga(CH₃)₃(g) → Ga(CH₃)₂* + CH₃*; crystal: Ge; cover of the other sites: H)", "what_changes": "the face", "here": "(001)-2×1, at the two atoms of one dimer (bare Ge and bare Ge)"}, {"series": "dissociative adsorption, as the cover of the other sites changes (reaction: Ga(CH₃)₃(g) → Ga(CH₃)₂* + CH₃*; crystal: Ge; face: (001)-2×1; at the two atoms of one dimer (bare Ge and bare Ge))", "what_changes": "the cover of the other sites", "here": "H"}, {"series": "dissociative adsorption, as the site's atoms change (reaction: Ga(CH₃)₃(g) → Ga(CH₃)₂* + CH₃*; crystal: Ge; face: (001)-2×1; cover of the other sites: H; site: the two atoms of one dimer)", "what_changes": "the site's atoms", "here": "at the two atoms of one dimer (bare Ge and bare Ge)"}], "method": {"slab": "The slab has 7 atomic layers, and was built at the bulk's r²SCAN+rVV10 lattice constants. Its lowest two layers are held, as is the underside's ending of H. The top's reconstruction and cover were chosen, and weren't tested against others. For this record DFT relaxed all but the 64 held atoms of the slab's 158 (Ge₁₁₂H₄₆), in a periodic cell of 16.00 by 16.00 Å at 90° (2.56 nm²) that is 27.5 Å high.", "dft": "Plane-wave PAW DFT in our DFT code, with a cutoff of 510 eV (around which the plane waves fade out), the single k-point (0.25, 0.25), Gaussian smearing of 0.02 eV and a dipole correction. Each gas is one molecule in a box, at the same cutoff. Structures were converged on r²SCAN+rVV10's own forces, to 0.03 eV/Å unless a doubt says otherwise, by our optimiser, in which a learned potential only chooses the next point. Each energy is then a single point with a search for lower electronic states, magnetic ones included. The values in HSE06-D3(BJ), rev-vdW-DF2 and RPBE are such single points on r²SCAN+rVV10's structures, and not those methods' own minima or saddles. RPBE has no dispersion term, so can put a state that dispersion binds, as it does a large adsorbed molecule, far too high.", "search": "Paths were searched with the potential PET-MAD (PET-MAD-S 1.6, learned from r²SCAN without spin), with D3(BJ) added. From 2 choices of reacting atoms it relaxed 101 poses with the bonds half made, tried to climb from 7 of them to saddles, and drove the bonds from 10 other starts, and found 9 paths, repeats included. One of the lowest paths was then tried in DFT. A lower path, or another reaction altogether, may exist. Any barrier between the gas and the path's start wasn't searched for in DFT.", "clusters": "A value “on a cluster” is the slab's in HSE06-D3(BJ), plus the named method's less HSE06-D3(BJ)'s on C3H21GaGe9, which is cut from each structure around the reacting atoms, with H on its 12 cut bonds. A gas is its own cluster. Those runs are our DFT code's, all-electron and scalar-relativistic, with the functionals in x2c-TZVPPall with added diffuse functions, and with no counterpoise correction. Whatever the cluster leaves out, such as most of a molecule's binding by dispersion, stays the hybrid's. As a test of the cut, the change from r²SCAN+rVV10 to HSE06-D3(BJ) in the reaction energy differs by 0.07 eV between cluster and slab, or 3% of that value.", "zero_point_terms": "They are harmonic, from the vibrations of 19 atoms at and around the reacting bonds, with all the others held. Each is for r²SCAN+rVV10's own states, and needn't suit a method whose value is between others."}, "known_errors": ["This sort of step missed our check against measurements. Against 3 measured activation energies of hydrides' and HCl's sticking on Si(001) and Ge(001), with zero-point terms added and the lowest of our mechanisms for each, r²SCAN+rVV10 was off by 0.33 eV on average (98% of their mean size), and too low in each. On the same structures the error was 0.26 eV (77%) in HSE06-D3(BJ), 0.21 eV (62%) in rev-vdW-DF2, 0.19 eV (57%) in RPBE. An apparent activation energy of sticking is only a rough measure of the saddle's energy from the gas.", "In 94 random steps of this kind, a second search with two to four times the tries found a path more than 0.1 eV lower, or one with no barrier, in 6, where barriers averaged 1.0 eV. Six slower ones hadn't ended, and neither search can find a mechanism that wasn't among its routes.", "On our structures, mostly of non-metals, VASP's single points repeated 133 of r²SCAN+rVV10's barriers to 0.008 eV on average (1% of their mean size), and 159 reaction energies to 0.012 eV (1%). A finer k-mesh moved such values by under 0.01 eV on average (under 1%), and by 0.17 eV at most.", "Energies are electronic ones, extrapolated to no smearing, with no zero-point, thermal or entropy terms and no spin–orbit coupling. They hold for this slab and coverage, and the slab's size wasn't varied for this case."], "reacting_bonds": {"site_and_mechanism": "Ga(CH₃)₂ goes to a surface Ge atom and CH₃ to the other", "bonds_to_form": ["Ga159–Ge12", "C160–Ge11"], "bonds_to_break": ["Ga159–C160"]}, "outcome": "No barrier was found along this path. DFT followed it downhill to the reacted state. It starts 0.31 eV below the reactants apart, with the gas's nearest atom 2.9 Å from one of the surface's. The gas can also stay whole, as the adsorbed complex, and the barrier from that is unknown.", "values": [{"quantity": "barrier from the path's start to its end", "definition": "No saddle was found, in r²SCAN+rVV10. The other methods didn't test that.", "eV": {"r²SCAN+rVV10": 0.0}}, {"quantity": "adsorption energy", "definition": "The energy of the adsorbed complex less that of the reactants apart. It's negative where the gas binds, before it reacts. Only places near the reacting sites were searched.", "eV": {"r²SCAN+rVV10": -0.75, "HSE06-D3(BJ)": -0.82, "rev-vdW-DF2": -0.59, "RPBE": 0.21, "ωB97M-V on a cluster": -0.74}, "agreement": "The slab's 3 methods with dispersion agree on the sign, and span 0.23 eV, or 31% of r²SCAN+rVV10's value. RPBE, without dispersion, has the opposite sign to r²SCAN+rVV10.", "zero_point_term_to_add_eV": {"r²SCAN+rVV10": 0.04}}, {"quantity": "reaction energy", "definition": "The energy of the path's end less that of the reactants apart. It's negative where the step releases energy. The product is the minimum in which this path ends, and may not be the lowest.", "eV": {"r²SCAN+rVV10": -2.2, "HSE06-D3(BJ)": -2.34, "rev-vdW-DF2": -1.83, "RPBE": -1.21, "ωB97M-V on a cluster": -2.3}, "agreement": "The slab's 3 methods with dispersion agree on the sign, and span 0.51 eV, or 23% of r²SCAN+rVV10's value. RPBE, without dispersion, has the same sign as r²SCAN+rVV10.", "zero_point_term_to_add_eV": {"r²SCAN+rVV10": 0.07}}], "states": {"about": "All of these are r²SCAN+rVV10's, unless a key names another method. An atom's number is its place in the cell, and a bonded neighbour is any atom within about 1.3 times the sum of the covalent radii, which at a saddle can be a mere contact. Energies count from the surface before the step, with any arriving gas far away. Bader's charges are left out where their basins were doubtful, and on a slab with covalent bonds between like atoms, where their signs can mislead. Löwdin's are on another scale, and are too positive by the electrons that their orbitals miss, as their mean shows. A slab's gap and edges are those of the whole thin slab at its k-points, surface states and underside included, so they aren't the material's own. Those points omit Γ, so they can overstate even the slab's gap, and serve only to compare states. Where a molecule has no bound empty level, its LUMO is a state of its box. The dipole is the whole cell's, and is positive where its positive end is on top.", "in_order": [{"state": "the surface before the step", "is": "a minimum", "bonded_neighbours_Å": {"Ge11": "Ge23 2.43, Ge27 2.44, Ge12 2.50", "Ge12": "Ge11 2.50, Ge28 2.52, Ge24 2.52"}, "loewdin_charges_e": {"Ge11": 0.21, "Ge12": -0.1, "mean of all atoms": 0.03}, "gap_eV": {"r²SCAN+rVV10": 1.12, "HSE06-D3(BJ)": 1.5}, "band_edges_from_the_vacuum_eV": {"r²SCAN+rVV10": {"highest_filled": -5.08, "lowest_empty": -3.97}, "HSE06-D3(BJ)": {"highest_filled": -5.24, "lowest_empty": -3.74}}, "dipole_e_Å": 0.15}, {"state": "the arriving gas", "is": "a molecule of GaC₃H₉", "lengths_Å": {"Ga159–C160": 1.96}, "bonded_neighbours_Å": {"Ga159": "C164 1.96, C160 1.96, C168 1.96", "C160": "H162 1.09, H163 1.09, H161 1.09, Ga159 1.96"}, "loewdin_charges_e": {"Ga159": 0.96, "C160": -0.8, "mean of all atoms": 0.03}, "homo_lumo_gap_eV": {"r²SCAN+rVV10": 5.45, "HSE06-D3(BJ)": 6.18}}, {"state": "the adsorbed complex", "is": "a minimum off the path, the lowest that was found with the gas whole, which may lie at another site", "energy_eV": -0.75, "lengths_Å": {"Ga159–C160": 1.98, "Ga159–Ge12": 2.68, "C168–Ge12": 3.52}, "bonded_neighbours_Å": {"Ge12": "Ge28 2.49, Ge24 2.49, Ge11 2.49, Ga159 2.68", "Ga159": "C160 1.98, C164 1.99, C168 1.99, Ge12 2.68", "C160": "H161 1.09, H162 1.09, H163 1.09, Ga159 1.98", "C168": "H169 1.09, H170 1.09, H171 1.10, Ga159 1.99"}, "loewdin_charges_e": {"Ge12": -0.02, "Ga159": 0.69, "C160": -0.78, "C168": -0.76, "mean of all atoms": 0.03}, "gap_eV": {"r²SCAN+rVV10": 1.03, "HSE06-D3(BJ)": 1.42}, "dipole_e_Å": -0.15}, {"state": "the path's start", "is": "no minimum, but the point from which DFT's free relaxation began, as the potential's search placed it", "energy_eV": -0.31, "lengths_Å": {"Ga159–Ge12": 4.16, "C160–Ge11": 3.97, "Ga159–C160": 1.97}}, {"state": "the path's end", "is": "a minimum", "energy_eV": -2.2, "lengths_Å": {"Ga159–Ge12": 2.43, "C160–Ge11": 1.97, "Ga159–C160": 4.34}, "bonded_neighbours_Å": {"Ge11": "C160 1.97, Ge27 2.45, Ge23 2.45, Ge12 2.51", "Ge12": "Ga159 2.43, Ge24 2.45, Ge28 2.47, Ge11 2.51", "Ga159": "C164 1.96, C168 1.96, Ge12 2.43", "C160": "H162 1.09, H161 1.09, H163 1.09, Ge11 1.97"}, "loewdin_charges_e": {"Ge11": 0.3, "Ge12": -0.11, "Ga159": 0.71, "C160": -0.68, "mean of all atoms": 0.03}, "gap_eV": {"r²SCAN+rVV10": 1.77, "HSE06-D3(BJ)": 2.16}, "dipole_e_Å": 0.49}]}, "structures": {"about": "Positions in Å of the reacting groups and the atoms that hold them, with the vacuum along +z. The slab is periodic in its plane, so two bonded atoms may be printed a cell apart. The minima and saddles are r²SCAN+rVV10's.", "the path's start": "Ge11 9.06 8.00 14.99; Ge12 11.44 8.00 15.76; Ge23 8.09 5.96 14.09; Ge24 11.88 6.10 14.15; Ge27 8.09 10.04 14.09; Ge28 11.88 9.90 14.15; Ga159 9.40 7.66 19.37; C160 7.57 7.88 18.67; H161 6.91 7.84 19.55; H162 7.39 8.84 18.19; H163 7.26 7.07 18.00; C164 10.35 9.23 20.06; H165 10.08 9.34 21.12; H166 11.43 9.12 20.01; H167 10.06 10.16 19.56; C168 10.14 5.87 19.63; H169 10.49 5.76 20.66; H170 9.40 5.08 19.44; H171 11.00 5.70 18.98", "the path's end": "Ge11 8.76 8.00 15.37; Ge12 11.27 7.99 15.41; Ge23 8.13 6.01 14.08; Ge24 11.88 6.03 14.06; Ge27 8.13 9.99 14.08; Ge28 11.87 9.97 14.08; Ga159 12.35 8.01 17.59; C160 8.03 8.00 17.19; H161 8.33 7.09 17.71; H162 8.41 8.86 17.74; H163 6.94 8.05 17.16; C164 12.02 9.48 18.83; H165 12.04 9.13 19.87; H166 12.84 10.20 18.71; H167 11.09 10.00 18.64; C168 13.60 6.55 17.98; H169 14.41 6.87 18.62; H170 13.05 5.75 18.49; H171 14.01 6.12 17.06"}, "run_times": ["relaxations with the learned potential PET-MAD and D3(BJ) (158 atoms): 27 s on 8 vCPUs (Intel Xeon).", "search for the step's paths with the learned potential PET-MAD and D3(BJ) (171 atoms): 3,321 s on 16 vCPUs (AMD EPYC).", "r²SCAN+rVV10 relaxation in our DFT code, with the learned potential PET-MAD choosing the steps, 4 runs (158 to 171 atoms): 108 to 736 s each on 16 vCPUs (AMD EPYC, Intel Xeon).", "r²SCAN+rVV10 single point in our DFT code, with a search for lower electronic states, 6 runs (158 to 171 atoms): 306 to 727 s each on 16 vCPUs (AMD EPYC, Intel Xeon).", "r²SCAN+rVV10 relaxation of a molecule in our DFT code, with the learned potential PET-MAD choosing the steps (13 atoms): 19 s on 8 vCPUs (AMD EPYC).", "r²SCAN+rVV10 single point of a molecule in our DFT code, with a search for lower electronic states (13 atoms): 30 s on 8 vCPUs (AMD EPYC).", "r²SCAN+rVV10 search for saddles and their ends in our DFT code, with the learned potential PET-MAD choosing the steps (171 atoms): 1,559 s on 16 vCPUs (Intel Xeon).", "rev-vdW-DF2 single point of a molecule in our DFT code, with a search for lower electronic states (13 atoms): 15 s on 8 vCPUs (AMD EPYC).", "RPBE single point of a molecule in our DFT code, with a search for lower electronic states (13 atoms): 14 s on 8 vCPUs (AMD EPYC).", "HSE06-D3(BJ) single point of a molecule in our DFT code, with a search for lower electronic states (13 atoms): 25 s on 8 vCPUs (AMD EPYC).", "rev-vdW-DF2 single point in our DFT code, with a search for lower electronic states (158 atoms): 143 s on 16 vCPUs (AMD EPYC).", "RPBE single point in our DFT code, with a search for lower electronic states (158 atoms): 138 s on 16 vCPUs (AMD EPYC).", "HSE06-D3(BJ) single point in our DFT code, with a search for lower electronic states (158 atoms): 40 s on one H200.", "rev-vdW-DF2 single points on 2 structures in our DFT code, with a search for lower electronic states (171 atoms): 577 s on 16 vCPUs (AMD EPYC).", "RPBE single points on 2 structures in our DFT code, with a search for lower electronic states (171 atoms): 711 s on 16 vCPUs (Intel Xeon).", "HSE06-D3(BJ) single points on 2 structures in our DFT code, with a search for lower electronic states (171 atoms): 88 s on one H100.", "r²SCAN+rVV10 force constants by finite differences in our DFT code, 3 runs (158 to 171 atoms): 803 to 7,728 s each on 16 vCPUs (AMD EPYC).", "r²SCAN+rVV10 force constants by finite differences in our DFT code (13 atoms): 217 s on 8 vCPUs (AMD EPYC).", "single points of a molecule or a capped cluster in HSE06-D3(BJ), ωB97M-V, r²SCAN+rVV10, in a triple-zeta basis, in our DFT code, 2 runs (13 to 21 atoms): 9 to 26 s each on 8 vCPUs (AMD EPYC).", "single points of a molecule or a capped cluster in HSE06-D3(BJ), ωB97M-V, r²SCAN+rVV10, in a triple-zeta basis, in our DFT code, 2 runs (34 atoms): 77 to 87 s each on 16 vCPUs (Intel Xeon)."]}